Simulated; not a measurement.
{"capacitor": "A film of wurtzite GaN (0001), 8 cation planes thick, at the polar bulk's lattice, between RuAl(110) electrodes", "model": "It's a periodic stack at 0 K, which starts as one domain with abrupt, coherent interfaces, though the search may move their outermost anions. One slab of the electrode joins the film's top to the next image's bottom, which shorts the capacitor. The cell's area is 43.8 Å², each plane has 5 of the film's cations, and the electrodes are strained onto it. Unless a change is named, the film starts stoichiometric, in whole bilayers. Polarisation is counted from the flat, layered form's, so it points to the metal-polar face.", "method": "Plane-wave PAW DFT in VASP 6.6.1 at 520 eV, with 4 irreducible k-points, Gaussian smearing of 0.15 eV and no spin. For each face the learned potential PET-MAD proposed structures, from a basin-hopping search of the registry and the outermost atoms' places, at one orientation of the electrode. Where it found several low ones, they were ranked by three DFT steps each, in a film of 6 cation planes whose middle was held as in the bulk. The whole stack's atoms and its third cell vector were then relaxed in r²SCAN+rVV10, with PET-MAD proposing the steps. Every other method is a single point on that structure. A barrier is the distance from the Fermi level to the film's band edge, extrapolated to its outermost cations along the straight line of the electrostatic potential at its middle's atoms, whose slope is the field. In a polar (001) fluorite that line is fitted with a tail from each face, which falls to 31% a plane, so its field is the one that the middle would have without the faces' distortions. r²SCAN+rVV10's edges are those of a crystal that repeats the film's middle, on a Γ-centred mesh and without spin–orbit coupling. Each other method's edges are those, moved by its difference from r²SCAN+rVV10 in the bulk. r²SCAN+rVV10, PBEsol, LDA and RPBE, whose gaps are too small, are each self-consistent in the whole stack. The values with HSE06's edges keep r²SCAN+rVV10's potential and Fermi level in the stack. The polarisation is the Berry phase of the crystal that repeats the middle, and the displacement field adds the electrons' response to the film's field, by PBEsol's optical permittivity. A layer's offset is null where it lacks a fifth or more of the bulk's anions. A contact is a pair within 1.2 times the sum of its covalent radii, and isn't a bond where anions lie between two metals.", "known_errors": "These ideal interfaces miss our marks against measured ones, which are rough, oxidised and full of defects. Our 52 barriers with HSE06's edges are a mean of 0.6 eV (28%) off, counting three that we couldn't calculate as wholly wrong, and their changes between electrodes 0.47 eV (94%), with 71% of signs right. In GaN the Fermi level always came out too near the valence band, by up to 1.2 eV. In our own tests, HSE06 in the whole stack differed from its edges alone by a mean of 0.15 eV, and by up to 0.7 (25%). An electrode twice as thick moved two stacks' barriers by up to 0.07 eV (3%), and Quantum ESPRESSO matched VASP's PBEsol barriers to a mean of 0.01 eV (under 1%). The barriers' changes on switching also miss our mark. Eight are a mean of 0.7 eV (130%) from measured ones, which is worse than guessing no change. SrRuO₃'s screening length on BaTiO₃ is 2.1 and 3.4 times two measured ones. An electrode twice as thick moved two stacks' changes by 0.05 eV (14 and 10%). Faces of nearly the same energy can have very different barriers, and the search can miss a lower one. Between HfO₂, Hf₀.₅Zr₀.₅O₂ and ZrO₂ on one electrode, beyond the usual shift between those films, 30% of the barriers differed by over 0.25 eV (14% of their mean), and the worst by 2.5 eV, which can reverse the change on switching. So such a difference may come from the face that was found, and not from the film or electrode.", "numerical_checks": "The relaxation took 8 DFT points, and left a largest force of 0.030 eV/Å. A single point with spin ended with moments of up to 0.27 µB, on Ru, and an energy 0.017 eV a cell lower. A finer k-mesh moves PBEsol's barriers by up to 0.017 eV (0.9% of its gap), and the voltage across the film from 0.363 to 0.351 V (by 3%). Spin moves r²SCAN+rVV10's barriers by up to 0.024 eV (1.0% of its gap), and the voltage across the film from 0.404 to 0.430 V (by 6%).", "doubts": ["The electrode is strained by up to 7.6%."], "the_film's_bulk": {"lattice": "stress-free", "atoms_in_its_cell": 4, "that_cell's_r²SCAN+rVV10_edges_A": [3.181, 3.181, 5.181], "angles_deg": [90.0, 90.0, 120.0], "gaps_eV": {"r²SCAN+rVV10": 2.32, "PBEsol": 1.91, "LDA": 1.96, "RPBE": 2.01, "TASK": 3.0, "HSE06": 3.25}, "the_polar_phase's_r²SCAN+rVV10_polarisation_across_the_film_uC_per_cm2": 133.9, "its_PBEsol_optical_permittivity": 5.9}, "the_electrodes": {"crystal": "CsCl-type RuAl", "face": "RuAl(110)", "r²SCAN+rVV10_bulk_a_b_c_A": [2.981, 2.981, 2.981], "principal_strains_to_fit_the_film_percent": [-5.7, -7.6], "atomic_planes": 5, "atoms_in_its_first_plane": {"Al": 4, "Ru": 4}}, "on_switching": {"about": "The downward state is the upward one inverted. Each polarity has its own lowest interfaces, so these include any change in their bonding or registry, which a real electrode may not follow. The effective screening length is ε₀ times the barrier's change over the displacement field's, and is negative where that bonding outweighs the imperfect screening.", "either_electrode": {"electron_barrier_with_the_polarisation_pointing_away_less_towards_it_eV": {"r²SCAN+rVV10": -0.4, "PBEsol": -0.36, "LDA": -0.35, "RPBE": -0.38, "the_methods_agree_in_sign": "yes", "PBEsol_on_a_finer_k-mesh": -0.35, "r²SCAN+rVV10_with_spin": -0.43}, "r²SCAN+rVV10_effective_screening_length_A": -0.013}}, "polarised_upwards": {"outcome": "It stays polar, with 101% of the bulk's polarisation across its middle.", "between_the_outermost_cation_planes_A": 18.19, "barriers_at_the_bottom_and_top_eV": {"HSE06's edges on r²SCAN+rVV10's line-up": {"for_electrons": [1.26, 1.66], "for_holes": [2.0, 1.59]}, "r²SCAN+rVV10": {"for_electrons": [0.88, 1.29], "for_holes": [1.43, 1.03]}, "PBEsol": {"for_electrons": [0.65, 1.01], "for_holes": [1.27, 0.9]}, "LDA": {"for_electrons": [0.7, 1.06], "for_holes": [1.27, 0.91]}, "RPBE": {"for_electrons": [0.71, 1.09], "for_holes": [1.31, 0.93]}, "PBEsol_on_a_finer_k-mesh": {"for_electrons": [0.66, 1.01], "for_holes": [1.25, 0.9]}, "r²SCAN+rVV10_with_spin": {"for_electrons": [0.88, 1.31], "for_holes": [1.44, 1.01]}}, "upward_field_in_the_film_MV_per_cm": {"r²SCAN+rVV10": 2.2, "PBEsol": 2.0, "LDA": 1.9, "RPBE": 2.1}, "r²SCAN+rVV10_in_the_middle": {"upward_polarisation_of_its_structure_at_no_field_uC_per_cm2": 134.8, "upward_displacement_field_uC_per_cm2": 135.9, "strain_across_the_film_percent": -0.1}, "r²SCAN+rVV10_cation_planes_from_the_bottom": {"height_A": [0.0, 2.59, 5.18, 7.77, 10.36, 12.94, 15.53, 18.19], "cations'_offset_above_their_layer's_anions_A": [0.66, 0.64, 0.64, 0.64, 0.64, 0.64, 0.64, 0.7], "that_offset_in_the_bulk_A": [0.64, 0.64, 0.64, 0.64, 0.64, 0.64, 0.64, 0.64], "states_at_the_Fermi_level_per_eV_and_cation": [0.033, 0.0023, 0.00031, 0.00011, 0.00037, 0.0022, 0.016, 0.04], "cations'_mean_Bader_charge_e": [1.59, 1.62, 1.62, 1.62, 1.62, 1.62, 1.61, 1.24]}, "r²SCAN+rVV10_interfaces": {"bottom": {"outermost_cations_to_the_electrode's_first_plane_A": 2.75, "that_plane's_buckling_A": 0.39, "outermost_non-metals'_heights_beyond_those_cations_A": {"N": [0.58, 0.58, 0.64, 0.65, 0.85]}, "contacts_from_the_film_to_the_electrode": [{"pair": "N–Ru", "per_nm2": 9.1, "shortest_and_mean_A": [2.12, 2.16]}, {"pair": "Ga–Ru", "per_nm2": 9.1, "shortest_and_mean_A": [2.77, 2.93]}], "Bader_charge_of_the_electrode's_nearer_half_e_per_nm2": 3.74, "outermost_non-metals'_mean_Bader_charges_e": {"N": -1.53}, "search": "PET-MAD relaxed 192 structures, and DFT tried 3. In J/m² over the chosen one they had 0.00, 0.01, 0.17 in r²SCAN+rVV10, roughly, and 0.00, 0.02, 0.29 on PET-MAD."}, "top": {"outermost_cations_to_the_electrode's_first_plane_A": 2.44, "that_plane's_buckling_A": 0.37, "outermost_non-metals'_heights_beyond_those_cations_A": {"N": [-0.75, -0.72, -0.69, -0.68, -0.68]}, "contacts_from_the_film_to_the_electrode": [{"pair": "Ga–Ru", "per_nm2": 20.5, "shortest_and_mean_A": [2.64, 2.86]}, {"pair": "Ga–Al", "per_nm2": 9.1, "shortest_and_mean_A": [2.7, 2.76]}], "the_film_is_reconstructed_here": "Its outermost cations lie up to 1.8 Å from the bulk's sites.", "Bader_charge_of_the_electrode's_nearer_half_e_per_nm2": -0.85, "outermost_non-metals'_mean_Bader_charges_e": {"N": -1.56}, "search": "PET-MAD relaxed 192 structures, and DFT tried 4. In J/m² over the chosen one they had 0.00, 0.04, 0.00, 0.44 in r²SCAN+rVV10, roughly, and -0.03, -0.00, 0.00, 0.33 on PET-MAD."}}, "r²SCAN+rVV10_structure": {"formula": "N40Ga40Al20Ru20", "cell_A": [[0.0, 5.51, 0.0], [-7.953, 2.755, 0.0], [0.955, -0.663, 32.195]], "only_these_atoms_are_printed": "those from 0.7 Å inside the outermost cations' planes to 3.7 Å outside", "atoms_x_y_z_A": "Al -7.17 5.05 -2.93; Al -7.14 7.81 -2.92; Al -3.18 5.01 -2.90; Al -3.18 2.35 -2.82; Ru -1.24 0.91 -2.67; Ru -5.13 6.42 -2.67; Ru -1.12 3.69 -2.55; Ru -5.23 3.69 -2.54; N -3.23 3.66 -0.85; N -6.36 3.64 -0.65; N -0.08 3.64 -0.64; N -1.64 0.88 -0.58; N -4.80 6.39 -0.58; Ga -0.03 5.49 -0.02; Ga -6.41 5.48 -0.01; Ga -1.65 2.70 0.00; Ga -3.22 5.46 0.01; Ga -4.79 2.70 0.02; N -3.20 5.47 17.50; N -6.40 5.45 17.51; N -1.67 2.71 17.51; Ga -6.45 7.30 18.12; Ga -1.58 4.56 18.16; Ga -3.30 1.80 18.20; Ga -4.78 4.54 18.23; Ga -0.07 1.80 18.23; Ru -0.25 0.21 20.44; Ru -4.21 2.99 20.49; Ru -4.23 5.78 20.55; Ru -0.23 3.05 20.55; Al -2.19 1.63 20.72; Al -6.22 4.39 20.72; Al -2.26 4.39 20.76; Al -6.19 7.15 20.81"}}, "run_times": ["r²SCAN+rVV10 relaxation of the film's bulk crystal in VASP (4 atoms): 376 s on 32 vCPUs (AMD EPYC).", "r²SCAN+rVV10, PBEsol, LDA, RPBE, TASK band edges of the film's bulk crystal in VASP (4 atoms): 32 s on 32 vCPUs (AMD EPYC).", "HSE06 band edges of the film's bulk crystal in VASP (4 atoms): 191 s on 32 vCPUs (AMD EPYC).", "r²SCAN+rVV10 Berry phases and PBEsol optical permittivity of the film's bulk crystal in VASP (4 atoms): 230 s on 32 vCPUs (AMD EPYC).", "r²SCAN+rVV10 relaxation of an electrode's bulk crystal in VASP (2 atoms): 301 s on 16 vCPUs (AMD EPYC).", "search for an interface's structure with the learned potential PET-MAD, 2 runs (80 atoms): 369 to 516 s each on 32 vCPUs (AMD EPYC).", "first relaxation of a capacitor with the learned potential PET-MAD, 7 runs (100 to 120 atoms): 16 to 20 s each on 8 vCPUs (AMD EPYC).", "r²SCAN+rVV10 relaxation of a capacitor in VASP, with steps from PET-MAD, 8 runs (100 to 120 atoms): 1,393 to 4,201 s each on 32 vCPUs (AMD EPYC, Intel Xeon).", "r²SCAN+rVV10 single point of a capacitor in VASP, with Bader charges by critic2 (120 atoms): 1,055 s on 32 vCPUs (AMD EPYC).", "PBEsol, LDA, RPBE single points of a capacitor in VASP (120 atoms): 1,081 s on 32 vCPUs (AMD EPYC).", "PBEsol single point of a capacitor in VASP (120 atoms): 1,070 s on 32 vCPUs (AMD EPYC).", "r²SCAN+rVV10 single point of a capacitor with spin in VASP (120 atoms): 2,296 s on 32 vCPUs (AMD EPYC).", "single points of a capacitor in VASP, with no result: 1,102 s on 32 vCPUs (AMD EPYC).", "r²SCAN+rVV10 band edges and Berry phase of a crystal that repeats the film's middle in VASP (4 atoms): 65 s on 32 vCPUs (AMD EPYC)."]}